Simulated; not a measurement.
{"formula": "OsCl4F2", "space_group": "P-1", "property": "relaxed structure and formation energy", "method": {"name": "r²SCAN+rVV10", "program": "dft", "known_error": "On crystals of molecules or chains in our tests, it missed measured formation enthalpies by 0.07 eV per atom and volumes by 3% on average. Its competing phases and elements may have used any of our builds. Put on one zero, their energies agreed within 0.13 meV per atom in nine of ten, but about one magnetic run in fifty ended in another state."}, "notes": ["The values with spin–orbit coupling rest on a further run, with no atom moved and the spins started along c. All the others leave it out.", "The hull is built from a list of measured and predicted phases of these elements, in the same method. Most of those were relaxed by a learned potential and then loosely by DFT, which in a few left the potential's cell as it was.", "In our tests the cohesive energies of 22 transition metals missed by 0.4 eV per atom on average, and a compound carries its elements' errors in proportion.", "The states at the Fermi level are averaged over about 0.1 eV.", "The cohesive energy is relative to free atoms, and not to free molecules.", "A label such as Cl1 counts that element's sites, in the structure's order.", "The formation energy is relative to hcp Os, Cl₂ molecules and F₂ molecules.", "Our list of phases has no other structure of this formula, so none was compared.", "The crystal's molecules are separate and have unpaired electrons, so the run could miss a gap that needs those to stay on their own molecules, or the molecules to distort or pair up.", "Without a U, r²SCAN+rVV10 can turn an insulating oxide or halide with moments into a metal.", "The magnetic orders were compared without spin–orbit coupling, which is strong on Os, and can change which is lowest.", "r²SCAN+rVV10 can give a metal moments that are too large, or that the real one lacks, and can choose the wrong order."], "structure": {"cell": {"a": 5.081, "b": 6.013, "c": 5.795, "alpha": 116.51, "beta": 113.32, "gamma": 92.14}, "sites": [["Os", "1a", 0, 0, 0], ["Cl", "2i", 0.1559, 0.6344, 0.8728], ["Cl", "2i", 0.4338, 0.2099, 0.4155], ["F", "2i", 0.1649, 0.0963, 0.8104]], "relaxed_in": "r²SCAN+rVV10", "before_relaxation": {"source": "a calculated one from the Alexandria database", "space_group": "P-1", "cell": {"a": 5.576, "b": 6.308, "c": 6.348, "alpha": 118.29, "beta": 114.16, "gamma": 91.09}, "sites": [["Os", "1a", 0, 0, 0], ["Cl", "2i", 0.1346, 0.6397, 0.874], ["Cl", "2i", 0.3973, 0.1995, 0.399], ["F", "2i", 0.1661, 0.0908, 0.8358]]}}, "values": {"formation_energy_eV_per_atom": -1.024, "energy_above_hull_meV_per_atom": 19, "cohesive_energy_eV_per_atom": 3.26, "band_gap_eV": 0.0, "states_at_fermi_level_per_eV_per_atom": 0.35, "unenhanced_sommerfeld_coefficient_mJ_per_K2_per_mol_of_atoms": 0.83, "density_g_per_cm3": 4.37, "volume_Å3_per_atom": 20.07, "magnetic_order": "ferromagnetic", "kind_of_order_is_decided_in_this_method": true, "net_moment_μB_per_formula_unit": 2.0, "formation_energy_with_spin_orbit_eV_per_atom": -1.03, "band_gap_with_spin_orbit_eV": 0.0, "states_at_fermi_level_with_spin_orbit_per_eV_per_atom": 0.35, "dimensions_of_bonding": 0, "is_polar": false, "nearest_neighbours_Å": {"Os–F": 1.87, "Os–Cl": 2.26}, "neighbours": {"Os": "2 F at 1.87 Å (180° apart) and 4 Cl (2 at 2.26 and 2 at 2.27 Å) [OsF₂Cl₄ octahedron]", "Cl1": "1 Os at 2.27 Å", "Cl2": "1 Os at 2.26 Å", "F": "1 Os at 1.87 Å"}, "lowest_mixture_of_other_formulas": [{"formula": "OsCl5", "space_group": "P-1", "share_of_atoms": 0.514, "formation_energy_eV_per_atom": -0.674, "structure_is_from": "OQMD"}, {"formula": "OsF5", "space_group": "P2_1/c", "share_of_atoms": 0.343, "formation_energy_eV_per_atom": -1.945, "structure_is_from": "the Materials Project"}, {"formula": "Cl2", "space_group": "Cmce", "share_of_atoms": 0.143, "formation_energy_eV_per_atom": -0.207, "structure_is_from": "the Materials Project"}], "energy_above_that_mixture_meV_per_atom": 19}, "notes_on_the_results": {"notes": ["DFT reaches this structure both by itself and after a learned potential has taken the relaxation's first steps. No distortion of lower symmetry was looked for, except any that an order of spins or orbitals brings, so the crystal may be unstable against one.", "The strongest bonds, judged by their lengths, form separate OsCl₄F₂ groups, and the shortest contact between those is F–F at 2.91 Å."]}, "run_times": {"relaxation_and_ground_state": ["The learned potential PET-MAD, first guess at the structure, which DFT may not use (7 atoms): 6 s on 4 vCPUs (AMD EPYC).", "r²SCAN+rVV10 single point, 2 runs (7 atoms, spin-polarised): 15 s (72 k-points) and 16 s (4×4×4 k-mesh) on 4 vCPUs (Intel Xeon).", "r²SCAN+rVV10 single point, 21 runs (light settings): from 7 s (7 atoms, 180 k-points, spin-polarised) to 23 s (14 atoms, 112 k-points, spin-polarised) on 16 vCPUs (Intel Xeon), summing to 4.2 min.", "r²SCAN+rVV10 relaxation, 9 runs (spin-polarised): from 10 s (7 atoms, 120 k-points, 2 steps) to 2.5 min (28 atoms, 180 k-points, 4 steps) on 16 vCPUs (Intel Xeon), summing to 9.0 min.", "r²SCAN+rVV10 single point with band energies, 2 runs (7 atoms, 720 k-points, spin-polarised): 47 s (bands at 53 k-points) and 55 s (bands at 843 k-points) on 16 vCPUs (Intel Xeon).", "r²SCAN+rVV10 single point with density of states (7 atoms, 150 k-points, 1,200-point k-mesh for the density of states, spin-polarised): 12 s on 16 vCPUs (Intel Xeon).", "r²SCAN+rVV10+SOC single point with density of states (7 atoms, 150 k-points, 1,200-point k-mesh for the density of states): 70 s on 16 vCPUs (Intel Xeon).", "Together these used 4.4 vCPU-hours."]}}